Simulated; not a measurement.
{"formula": "CaCoIrB2", "space_group": "I-4m2", "property": "plasma frequency and Fermi velocity", "method": {"name": "r²SCAN", "program": "The DFT code and BoltzTraP2 26.3.1", "known_error": "In our tests on 28 metals, its plasma frequencies missed the measured ones by 13% in the median and were mostly too high, most of all in the magnets Fe and FeSn, at 1.7 and 2.6 times the measured."}, "notes": ["BoltzTraP2 interpolated the bands from 264 irreducible k-points. The sums over the Fermi surface are at 300 K, without spin–orbit coupling. The plasma frequency is Drude's, unscreened. All electrons are taken to have one mean free path λ, which isn't calculated. Correlations that make electrons heavier are left out.", "The remaining notes are on the crystal's structure and ground state.", "r²SCAN puts the magnetic metals Cr, Fe and Co too low in energy beside many of their compounds, so one that has been made can seem unstable, most of all where that element is among its competing phases."], "structure": {"cell": {"a": 3.73, "c": 9.879}, "sites": [["Ca", "2a", 0, 0, 0], ["Co", "2c", 0, 0.5, 0.25], ["Ir", "2d", 0, 0.5, 0.75], ["B", "4e", 0, 0, 0.3347]], "relaxed_in": "r²SCAN", "starting_structure": "a calculated one from the Alexandria database"}, "values": {"plasma_frequency_eV": 1.86, "rms_fermi_velocity_1e5_m_per_s": 3.61, "resistivity_times_mean_free_path_1e-16_ohm_m2": 56.5, "lowest_plasma_frequency_eV": 1.47, "highest_plasma_frequency_eV": 2.03, "resistivity_times_mean_free_path_along_best_axis_1e-16_ohm_m2": 47.6, "resistivity_times_mean_free_path_along_worst_axis_1e-16_ohm_m2": 90.1}, "ground_state": {"method": "r²SCAN", "program": "dft", "energy_above_hull_meV_per_atom": 60, "magnetic_order": "none"}, "notes_on_the_results": {"notes": ["The plasma frequency is 2.03 eV in the ab plane and 1.47 along c, with a root mean square of 1.86. On their own k-mesh, these sums have 0.14 states per eV and atom at the Fermi level.", "The resistivity times λ is 47.6 × 10⁻¹⁶ Ω m² in the ab plane and 90.1 along c, with a harmonic mean of 56.5."]}, "run_times": {"this_property": ["r²SCAN single point with band energies, 3 runs (5 atoms, 800 k-points): from 13 s (bands at 108 k-points) to 21 s (bands at 320 k-points) on 4 vCPUs (AMD EPYC), summing to 52 s.", "BoltzTraP2, band interpolation and Boltzmann transport, 2 runs (5 atoms, 4 bands): 3 s (108 irreducible k-points) and 4 s (264 irreducible k-points) on 4 vCPUs (AMD EPYC).", "Together these used 3.9 vCPU-minutes."]}}